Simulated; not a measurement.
{"formula": "Hf6GeBi2", "space_group": "P-62m", "property": "electric field gradients and quadrupole couplings", "method": {"name": "r²SCAN", "program": "dft", "known_error": "In our tests on 74 crystals, 83 quadrupole couplings of various elements lay typically 10% from the measured ones, and within 25% four times in five, though small ones can be far off."}, "notes": ["The gradients are for atoms at rest. Vzz is the tensor's principal value of largest size. A coupling is the size of eQVzz/h, for the isotope's tabulated quadrupole moment Q (Stone, IAEA, INDC(NDS)-0833, 2021, and for Bi arXiv:2503.19488). A site's number counts its element's sites in the structure's order. The gradients are calculated with harder PAW data than usual, which can change the gradients at elements other than Bi by about a tenth.", "Spin–orbit coupling is left out, which can move the gradients at and beside Hf and Bi. In our tests it moved some heavy elements' by next to nothing, and Bi's in Bi₂Se₃ by over half."], "caution": "Some of these results are doubtful; see the notes after them.", "values": {"sites": {"Hf1": {"Vzz_1e21_V_per_m2": -14.7, "asymmetry": 1.0, "isotope": "177Hf", "quadrupole_coupling_size_MHz": 1196, "highest_NQR_line_MHz": 229}, "Hf2": {"Vzz_1e21_V_per_m2": -4.25, "asymmetry": 0.23, "isotope": "177Hf", "quadrupole_coupling_size_MHz": 347, "highest_NQR_line_MHz": 73.9}, "Ge": {"Vzz_1e21_V_per_m2": -7.54, "asymmetry": 0.0, "isotope": "73Ge", "quadrupole_coupling_size_MHz": 35.7, "highest_NQR_line_MHz": 5.96}, "Bi": {"Vzz_1e21_V_per_m2": 3.93, "asymmetry": 0.0, "Vzz_axis": "along c", "isotope": "209Bi", "quadrupole_coupling_size_MHz": 40.1, "highest_NQR_line_MHz": 6.68}}}, "structure": {"cell": {"a": 7.583, "c": 3.939}, "sites": [["Hf", "3f", 0.3882, 0, 0], ["Hf", "3g", 0.7608, 0, 0.5], ["Ge", "1a", 0, 0, 0], ["Bi", "2d", "1/3", "2/3", 0.5]], "relaxed_in": "r²SCAN", "starting_structure": "a calculated one from the Open Quantum Materials Database"}, "ground_state": {"method": "r²SCAN", "program": "dft", "energy_above_hull_meV_per_atom": 18, "magnetic_order": "none"}, "notes_on_the_results": {"notes": ["By Löwdin's projections, Bi's p orbital along the axis of Vzz holds 1.22 electrons, and the two across it 1.23 each on average. These counts move charge from anions to cations, so they compare only between sites with like neighbours, and to about 0.03 electron. In our tests an imbalance of under 0.2 electron followed the gradient poorly.", "At Hf1, Hf2 and Ge, a coarser mesh of k-points may change the gradient by up to a quarter, or by 0.04 × 10²¹ V/m² where it is small.", "Where the asymmetry is near 1, Vzz's sign and axis say little."]}, "run_times": {"this_property": ["r²SCAN single point with electric field gradients (9 atoms, 2,541 k-points, 800 eV cutoff): 76 s on 16 vCPUs (AMD EPYC).", "r²SCAN single point with electric field gradients (9 atoms, 1,296 k-points, 800 eV cutoff): 4.0 min on 4 vCPUs (Intel Xeon).", "r²SCAN single point (9 atoms, 637 k-points): 92 s on 4 vCPUs (Intel Xeon).", "Together these used 43 vCPU-minutes."]}}